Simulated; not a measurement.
{"formula": "ZnSeF", "space_group": "C2", "property": "lattice thermal conductivity", "of": {"temperature_K": 600}, "method": {"name": "the phonons' Boltzmann equation with three-phonon, four-phonon and isotope scattering, and wave-like tunnelling between branches, on forces from r²SCAN", "program": "The DFT code, phono3py 4.13 and FourPhonon 1.3, with our own scripts for the force constants", "known_error": "In our tests near 300 K, some in PBEsol, crystals that were too anharmonic for this method or had imaginary modes came out at 0.3 to 4 times the measured value."}, "notes": ["The crystal is taken as perfectly ordered, and any mixing of its elements on one kind of site, as in a solid solution, would usually lower the conductivity, and greatly if their masses differ widely.", "An element's sites are numbered in the order in which the structure lists them.", "Wavevectors q are in the reciprocal axes of the conventional cell.", "The remaining notes are on the crystal's structure and ground state.", "The gap in r²SCAN is typically 20 to 30% too narrow, by our tests."], "caution": "Some of these results are doubtful; see the notes after them.", "values": {"conductivity_W_per_m_K": null}, "structure": {"cell": {"a": 8.45, "b": 6.36, "c": 5.956, "beta": 127.99}, "sites": [["Zn", "4c", 0.1335, 0, 0.3747], ["Se", "4c", 0.0276, 0.6367, 0.3248], ["F", "2a", 0, 0.1161, 0], ["F", "2b", 0, 0.1477, 0.5]], "relaxed_in": "r²SCAN", "starting_structure": "a calculated one from the Alexandria database"}, "ground_state": {"method": "r²SCAN", "program": "dft", "energy_above_hull_meV_per_atom": 117, "magnetic_order": "none"}, "notes_on_the_results": {"notes": ["The conductivity isn't settled, since in displacements as large as thermal motion's at 600 K the cubic forces are 34.9% of the harmonic ones, and we trust force constants of the lattice at rest only up to 30%. The fitted force constants give no imaginary phonon.", "Its phonons' widths are on average 12.4% of their frequencies, where we trust this perturbation theory only up to 8%. Without four-phonon scattering, whose calculated rates are unsure once they are so high, the mean width would be 4.3%. The solution itself came to 0.97 W/(m K), as a mean over directions. That and the figures below may be far off, and count as no values. In our tests, crystals that were too anharmonic mostly came out at 0.4 to 0.9 times their measured conductivities, but CuI at 4 times. The force constants were fitted to the forces in 244 randomly displaced supercells, with Born charges found by perturbation theory with r²SCAN.", "By direction, the solution came to 1.40 W/(m K) along a, 0.79 along b and 1.11 along c, and its principal values are 0.68, 0.79 and 1.43. The lowest lies 11° from the normal to a and b.", "The heat capacity is 1.92 MJ/(m³ K). In displacements as large as classical thermal motion's, the cubic forces are 35% of the harmonic ones. The strongest bonds set that figure, which says little of a loosely held atom. Over all the modes, most of which carry little heat, the phonons' widths are on average 12.4% of their frequencies, and would be 4.3% without four-phonon scattering. Four-phonon collisions make 47% of the scattering of those that carry the heat.", "Half of the heat is carried by phonons below 30 cm⁻¹, and nine tenths below 67, in a spectrum that reaches 526 and whose widest gap runs from 358 to 442. Half is carried by free paths of over 11 nm, in modes that hold 0.89% of the heat capacity. Half is carried by phonons that are faster than 1.8 km/s, and half by those that live longer than 5.5 ps. These medians follow whichever modes still carry the heat, so more scattering can raise them. Those figures are of the mean over directions. In the worst one, half of the heat is carried by modes that hold 0.64% of the heat capacity, and the carriers' velocities have a median component that way of 1.2 km/s, and their lifetimes a median of 4.4 ps. In the best, those are 0.47%, 1.7 km/s and 5.9 ps.", "By frequency, in steps of 10 cm⁻¹ from zero, the shares of the heat are 8, 22, 20, 19, 11, 7, 4, 2, 2 and 1%, with 5% above 100. By branch, counted from the lowest at each wavevector, the first 6 carry 21, 33, 36, 3, 1 and 2%, and the other 12 together 4%.", "These are the 8 modes with the largest shares of the heat on this mesh of 2,178 wavevectors, each with its number of equivalent wavevectors, its frequency, speed and lifetime, and their joint share: branch 3 at q = (1/9, 0, 0), ×2, 17 cm⁻¹, 3.7 km/s, 32 ps, 3.2%; branch 3 at q = (1/9, 0, −1/11), ×2, 19 cm⁻¹, 3.8 km/s, 27 ps, 2.8%; branch 3 at q = (1/9, 1/11, 0), ×4, 21 cm⁻¹, 3.4 km/s, 18 ps, 2.6%; branch 3 at q = (1/9, 1/11, −1/11), ×4, 24 cm⁻¹, 3.5 km/s, 17 ps, 2.5%; branch 2 at q = (0, 1/11, 0), ×2, 9 cm⁻¹, 1.8 km/s, 82 ps, 1.7%; branch 2 at q = (1/9, 0, −1/11), ×2, 10 cm⁻¹, 1.9 km/s, 62 ps, 1.6%; branch 3 at q = (0, 1/11, 0), ×2, 14 cm⁻¹, 2.9 km/s, 27 ps, 1.5%; branch 2 at q = (1/9, 1/11, −1/11), ×4, 14 cm⁻¹, 2.1 km/s, 28 ps, 1.4%. The modes nearest Γ also stand for the longer waves that the mesh misses, so their shares, and those of the lowest frequencies, depend on the mesh. The four-phonon rates are sampled at random, so the lifetime and share of a mode that is scattered mostly that way can be far off.", "It would be 92% higher without four-phonon scattering, the same with one isotope of each element, and the same by relaxation times, which treat every collision as resisting the flow. Tunnelling between modes gives 20% of it, or 0.19 W/(m K), which is left out of the shares of the heat above. Our own correction for the longest sound waves, which phono3py's mesh samples poorly, gives 9% of the conductivity. In grains of 100 nm, whose walls scatter every phonon, it is 0.82 W/(m K), or 85% as much. That includes 0.19 W/(m K) of tunnelling, which was calculated again with the walls' scattering added to the modes' widths. Of the heat in those grains, tunnelling aside, half is carried below 34 cm⁻¹ and nine tenths below 75, and the lowest three branches carry 87%. With tunnelling, the conductivity within such a grain is 1.15 W/(m K) along a, 0.66 along b and 0.95 along c. Tunnelling isn't calculated again for the mean values without four-phonon scattering and with one isotope of each element, but is held at 0.19 W/(m K).", "By the fitted force constants, the lowest optical mode at Γ is 67 cm⁻¹, with 73% of its kinetic energy on F (42% on F2 and 31% on F1) and 22% on Se; and the lowest mode of the waves that double the cell, at q = (0, 0, 1/2), is 19 cm⁻¹, moving the atoms mostly along a, with 55% of its kinetic energy on Se and 35% on Zn. Under 40 cm⁻¹ the fit can be off by tens of cm⁻¹, and can hide a weak instability. A mode can be low because its atoms are heavy, so these shares needn't show which atom is held most loosely.", "At 600 K its phonons are strongly damped. Heat then also shifts their frequencies, which is left out, and can change the value by a third or more.", "A separate calculation of its harmonic spectrum, by frozen waves, found no imaginary mode at its own wavevectors."]}, "run_times": {"this_property": ["Drawing of randomly displaced supercells: 1 s on 4 vCPUs (AMD EPYC).", "r²SCAN single point, 246 runs: from 12 s (18 atoms, 12 k-points) to 46 s (30 atoms, 12 k-points) on 4 vCPUs (Intel Xeon), summing to 1.7 h.", "r²SCAN single point, 2 runs (30 atoms, 24 k-points): 20 to 23 s each on 16 vCPUs (Intel Xeon).", "r²SCAN DFPT permittivity and Born charges with their ground state (6 atoms, 5×5×5 k-mesh, further k-points of its own for the field's response): 31 s on 16 vCPUs (Intel Xeon).", "phono3py and FourPhonon, phonon Boltzmann transport with three-phonon scattering and randomly sampled four-phonon processes, after a fit of force constants to given forces (6 atoms, 2,178 three-phonon q-points): 5.7 min on 16 vCPUs (Intel Xeon).", "Together these used 8.8 vCPU-hours."]}}